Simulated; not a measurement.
{"formula": "Sc6ZrIn3", "space_group": "P2_1/m", "property": "orbital make-up of the electronic states", "method": {"name": "r²SCAN, with Löwdin's projections of the states", "program": "our DFT code", "known_error": "In our tests on 61 crystals, our DFT code and VASP agreed within 0.05 eV on a centre and 1 point on a share nine times in ten, but another choice of orbitals often changes a share by 10 to 60% of itself, and typically moves a centre by 0.1 eV, or by 0.3 for an early metal's d and 0.7 for a metal's p."}, "notes": ["Our DFT code projects the states on free atoms' orbitals, made orthogonal by Löwdin's method, and our own script averages over energy, so counts and shares are approximate.", "A shell's centre is the mean energy of the middle 80% of its filled states, over all its element's atoms, and its marks are the means around their 10% and 90% points. Its count includes its share of the bonds, so a formally empty shell has one too.", "Energies are from the Fermi level, and states are counted down to −17 eV. A shell may have gaps between its marks, so its centre is a mean and needn't be a level. Weight in a distant band can pull a mark far out, and the centre too.", "Densities of states are of both spins, and are converged to about 5%, except beside narrow peaks and in dips. Those at the Fermi level are averaged over about 0.1 eV, so beside a steep edge they take in its tail.", "The rest of the states lies in shells that aren't named, such as most elements' outer s, or in no orbital, as between the atoms. Most metals' empty p shells aren't projected on, so their neighbours' counts and shares take in part of that weight.", "The d shell of Sc is wide enough to take in part of the neighbours' states, so its weight in the filled states and at the Fermi level can be too high.", "These states are calculated without spin–orbit coupling, which would split In 5p."], "caution": "The crystal's structure or ground state is in some doubt; see the notes after the results.", "structure": {"cell": {"a": 8.825, "b": 5.021, "c": 11.069, "beta": 109.29}, "sites": [["Sc", "2e", 0.0465, 0.25, 0.4188], ["Sc", "2e", 0.2448, 0.25, 0.0166], ["Sc", "2e", 0.3584, 0.25, 0.328], ["Sc", "2e", 0.4161, 0.25, 0.6217], ["Sc", "2e", 0.6532, 0.25, 0.2162], ["Sc", "2e", 0.84, 0.25, 0.8198], ["Zr", "2e", 0.5385, 0.25, 0.9227], ["In", "2e", 0.1398, 0.25, 0.7227], ["In", "2e", 0.7225, 0.25, 0.526], ["In", "2e", 0.9496, 0.25, 0.1168]], "relaxed_in": "r²SCAN", "starting_structure": "a calculated one from the Alexandria database"}, "values": {"filled_shells": {"Sc 3d": {"electrons_per_atom": 1.8, "centre_eV": -1.15, "lower_mark_eV": -3.6, "upper_mark_eV": -0.2}, "Zr 4d": {"electrons_per_atom": 3.2, "centre_eV": -1.01, "lower_mark_eV": -2.3, "upper_mark_eV": -0.3}, "In 5s": {"electrons_per_atom": 1.2, "centre_eV": -5.83, "lower_mark_eV": -7.4, "upper_mark_eV": -3.0}, "In 5p": {"electrons_per_atom": 2.6, "centre_eV": -2.13, "lower_mark_eV": -4.8, "upper_mark_eV": -0.6}}, "states_at_the_fermi_level_per_eV_per_atom": 0.82, "mean_states_per_eV_per_atom_in_ranges_from_the_fermi_level": {"−1.5 to 0 eV": 0.94, "−0.3 to 0 eV": 0.81, "0 to 0.3 eV": 0.9, "0 to 1.5 eV": 1.03}, "shares_at_the_fermi_level_percent": {"Sc 3d": 70, "Zr 4d": 11, "In 5p": 10, "In 5s": 1, "the rest": 8}, "states_at_the_fermi_level_per_eV_per_atom_of_its_element": {"Sc 3d": 0.96, "Zr 4d": 0.9, "In 5s": 0.018, "In 5p": 0.27}}, "ground_state": {"method": "r²SCAN", "program": "our DFT code", "energy_above_hull_meV_per_atom": 91, "magnetic_order": "antiferromagnetic", "kind_of_order_is_decided_in_this_method": false}, "notes_on_the_results": {"notes": ["Within 1.5 eV of the Fermi level the density of states, per eV and atom and averaged over about 0.1 eV, is highest (1.30) at +0.50 eV. Within 1.5 eV of the Fermi level it is lowest (0.80) at −0.05 eV.", "The remaining notes are on the crystal's structure and ground state.", "The magnetic order is undecided, since the lowest states are too close to rank with confidence. DFT often gives a metal weak moments that the real one lacks, so this one's may not be real."]}, "run_times": {"this_property": ["Our DFT code, r²SCAN single point with density of states (40 atoms, 84 k-points, 416-point k-mesh for the density of states, spin-polarised): 23 min on 16 vCPUs (Intel Xeon)."]}}